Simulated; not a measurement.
{"formula": "Y6Pd2Al", "space_group": "Immm", "property": "optical response and colour of a metal", "method": {"name": "r²SCAN", "program": "dft", "known_error": "In our tests on 21 metals, its reflectance near 633 nm missed the measured one by 4 percentage points in the median, but by 19 to 28 in copper, TiN and AuAl₂, and in an earlier test by 38 in VN."}, "notes": ["The spectrum is that of independent particles, without local fields or spin–orbit coupling. The free electrons' damping isn't calculated, but taken as 0.1 eV. The transitions between bands are smeared by 0.1 eV, and their lifetimes, which would smooth peaks and dips, are left out.", "A reflectance is a flat surface's at normal incidence, and the colour is that of its mirror reflection in daylight. They and ε are means over polarisations. The film is free-standing and has that mean ε, and the sunlight is AM1.5G. The sphere is far smaller than the wavelength, and a value for a range is a mean over photon energy.", "The lowest plasmon is taken as the first energy at which ε₁ rises through zero with an ε₂ under 2, or under 5 if that zero is sharp. The strongest peak of energy loss can lie far higher. Over 8 eV ε₁ often grazes zero, so the plasmon can be many eV wide, and another zero could have counted. Its energy hasn't been tested against measurement."], "values": {"unscreened_plasma_energy_of_free_electrons_eV": 1.58, "least_unscreened_plasma_energy_over_polarisations_eV": 1.39, "polarisation_of_plasmon_and_onset": "along a", "lowest_plasmon_eV": 12.08, "interband_onset_eV": null, "reflectance_percent": {"450 nm": 51, "550 nm": 55, "633 nm": 54, "650 nm": 55}, "permittivity_at_633_nm": {"ε1": -3.3, "ε2": 16}, "interband_ε2": {"0.5 eV": 62, "0.75 eV": 51, "1 eV": 37, "1.25 eV": 30, "1.5 eV": 25, "2 eV": 16, "3 eV": 8.9, "5 eV": 6.3}, "plasmonic_quality_−ε1/ε2_at_633_nm": 0.2, "colour_CIELAB": {"L*": 79, "a*": -3, "b*": 3, "C*": 4}, "sunlight_absorbed_by_an_opaque_piece_percent": 42, "daylight_through_a_10_nm_film_percent": 28, "width_of_hyperbolic_range_eV": 0.0, "absorption_of_a_small_sphere_in_water_um2_per_um3": {"400 to 700 nm": 22, "700 to 1350 nm": 5.5}, "mean_interband_ε2_from_800_to_2500_nm": 39}, "structure": {"cell": {"a": 9.456, "b": 9.77, "c": 10.311}, "sites": [["Y", "8l", 0, 0.3063, 0.2364], ["Y", "8m", 0.1996, 0, 0.1708], ["Y", "8n", 0.2871, 0.3201, 0], ["Pd", "4g", 0, 0.1594, 0], ["Pd", "4i", 0, 0, 0.3667], ["Al", "2b", 0, 0.5, 0.5], ["Al", "2d", 0.5, 0, 0.5]], "relaxed_in": "r²SCAN", "starting_structure": "a calculated one from the Alexandria database"}, "ground_state": {"method": "r²SCAN", "program": "dft", "energy_above_hull_meV_per_atom": 4, "magnetic_order": "none"}, "notes_on_the_results": {"notes": ["The free electrons' plasma energy is 1.58 eV (1.8 along a, 1.5 along b and 1.4 along c). The plasmon is given for light polarised along a, where the crystal conducts best. That polarisation's ε₁ first rises through zero at 1.06 eV, but with an ε₂ of 25 that is too damped to count as a plasmon. The lowest zero that is sharp, or has little loss, is the plasmon at 12.08 eV.", "For light polarised along a, the ε₂ of the transitions between bands is already over 1 at 0.3 eV, the lowest energy that is looked at, so no onset is given. A clear window, in which it stays under 1 just above the plasmon, is looked for only where the plasmon lies under 5 eV.", "At 633 nm, by axis, ε is −1.2 + 17i along a, −1.7 + 12i along b and −7.0 + 20i along c. Depending on the polarisation, it reflects 52% along a, 48% along b and 61% along c, a contrast of 13 points.", "The absorption of a small sphere of it in water has no strong, clear peak between 0.5 and 5 eV, but rises to 76 μm² per μm³ by 5 eV. The sphere's plasmon needs ε₁ near −3.5 and a small ε₂.", "From 0.3 eV, the lowest energy that is looked at, to 1.49 eV, ε₁ is negative for one polarisation and positive for another, and that is the widest of several such stretches. But to count as hyperbolic it has to be larger in size than ε₂ in both, and no such range is 0.05 eV wide. Within that stretch it comes nearest at 0.92 eV, where ε is −7.0 + 29i along a, −2.3 + 44i along b and 10 + 43i along c."]}, "run_times": {"this_property": ["r²SCAN single point with independent-particle optics (18 atoms, 5×5×5 k-mesh, 317 bands, k·p interpolation between the k-points): 59 s on 16 vCPUs (AMD EPYC)."]}}